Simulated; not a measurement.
{"formula": "Mg4InSn3", "space_group": "Pmmm", "property": "orbital make-up of the electronic states", "method": {"name": "r²SCAN, with Löwdin's projections of the states", "program": "our DFT code", "known_error": "In our tests on 61 crystals, our DFT code and VASP agreed within 0.05 eV on a centre and 1 point on a share nine times in ten, but another choice of orbitals often changes a share by 10 to 60% of itself, and typically moves a centre by 0.1 eV, or by 0.3 for an early metal's d and 0.7 for a metal's p."}, "notes": ["Our DFT code projects the states on free atoms' orbitals, made orthogonal by Löwdin's method, and our own script averages over energy, so counts and shares are approximate.", "A shell's centre is the mean energy of the middle 80% of its filled states, over all its element's atoms, and its marks are the means around their 10% and 90% points. Its count includes its share of the bonds, so a formally empty shell has one too.", "Energies are from the Fermi level, and states are counted down to −17 eV. A shell may have gaps between its marks, so its centre is a mean and needn't be a level. Weight in a distant band can pull a mark far out, and the centre too.", "Densities of states are of both spins, and are converged to about 5%, except beside narrow peaks and in dips. Those at the Fermi level are averaged over about 0.1 eV, so beside a steep edge they take in its tail.", "The rest of the states lies in shells that aren't named, such as most elements' outer s, or in no orbital, as between the atoms. Most metals' empty p shells aren't projected on, so their neighbours' counts and shares take in part of that weight.", "These states are calculated without spin–orbit coupling, which would split In 5p and Sn 5p.", "The remaining notes are on the crystal's structure and ground state.", "r²SCAN puts grey tin, the reference for Sn, about 0.1 eV per atom too far below white tin, the metal (against the real difference in Mehl et al., arXiv:2010.07168). So a metal's formation energy can be about 0.1 eV too high for each Sn atom, as our fit to measured intermetallics also finds, with a wide scatter. That changes its energy above the hull only where elemental Sn is a competing phase."], "structure": {"cell": {"a": 4.288, "b": 4.607, "c": 9.421}, "sites": [["Mg", "1a", 0, 0, 0], ["Mg", "1c", 0, 0, 0.5], ["Mg", "2r", 0, 0.5, 0.2494], ["In", "1f", 0.5, 0.5, 0], ["Sn", "1h", 0.5, 0.5, 0.5], ["Sn", "2s", 0.5, 0, 0.2468]], "relaxed_in": "r²SCAN", "starting_structure": "a calculated one from the Alexandria database"}, "values": {"filled_shells": {"In 5s": {"electrons_per_atom": 1.5, "centre_eV": -5.37, "lower_mark_eV": -8.7, "upper_mark_eV": -1.3}, "In 5p": {"electrons_per_atom": 2.7, "centre_eV": -3.22, "lower_mark_eV": -7.8, "upper_mark_eV": -0.7}, "Sn 5s": {"electrons_per_atom": 1.7, "centre_eV": -7.2, "lower_mark_eV": -9.7, "upper_mark_eV": -2.2}, "Sn 5p": {"electrons_per_atom": 3.3, "centre_eV": -3.03, "lower_mark_eV": -6.6, "upper_mark_eV": -0.7}}, "states_at_the_fermi_level_per_eV_per_atom": 0.37, "mean_states_per_eV_per_atom_in_ranges_from_the_fermi_level": {"−1.5 to 0 eV": 0.37, "−0.3 to 0 eV": 0.34, "0 to 0.3 eV": 0.39, "0 to 1.5 eV": 0.42}, "shares_at_the_fermi_level_percent": {"Sn 5p": 44, "In 5p": 14, "Sn 5s": 7, "In 5s": 4, "the rest": 31}, "states_at_the_fermi_level_per_eV_per_atom_of_its_element": {"In 5s": 0.12, "In 5p": 0.41, "Sn 5s": 0.071, "Sn 5p": 0.44}}, "ground_state": {"method": "r²SCAN", "program": "our DFT code", "energy_above_hull_meV_per_atom": 100, "magnetic_order": "none"}, "notes_on_the_results": {"notes": ["Within 1.5 eV of the Fermi level the density of states, per eV and atom and averaged over about 0.1 eV, is highest (0.48) at +1.20 eV. Within 1.5 eV of the Fermi level it is lowest (0.33) at −0.15 eV."]}, "run_times": {"this_property": ["Our DFT code, r²SCAN single point with density of states (8 atoms, 256 k-points, 1,470-point k-mesh for the density of states): 19 s on 16 vCPUs (AMD EPYC)."]}}